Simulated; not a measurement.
{"formula": "PdGe", "space_group": "Pnma", "property": "a structure, formation energy and energy above competing phases from up to four learned potentials", "method": {"name": "a look by learned potentials, starting from the crystal as relaxed in r²SCAN", "program": "UPET 0.3.1; MACE 0.3.16; ASE 3.30", "run_in": "the learned potential PET-MAD", "as_run": ["Learned potentials relaxed the crystal again, with its symmetry kept, so the structure and all values here come from their relaxations and not from DFT's. They give no moments and no gap. This is PET-MAD's structure."], "in_general": "Up to four learned potentials, and not DFT, relax the crystal, its elements and its likeliest competing phases: PET-MAD 1.6 and PET-OMATPES, which learned r²SCAN, and PET-OMat and MACE-MPA-0, which learned PBE. The first that suits it gives the values. None has dispersion or tells magnetic orders apart. For nine in ten dense, nonmagnetic crystals, volume was within 1% of r²SCAN's, and energy above competing phases within 25 meV per atom. ASE relaxes each structure, and our own scripts compare their energies. A gas is taken as a solid, with a fixed correction to r²SCAN's gas in the potentials that learned that functional."}, "notes": ["potential | learned from | space group | volume (Å³ per atom) | formation energy (eV per atom) | height above the lowest mixture (meV per atom)", "Fixed settings of the potentials' relaxations of a crystal and its competing phases, unless a run says otherwise: BFGS moves the atoms and the cell together, in steps of up to 0.15 Å, until the forces are under 0.003 eV/Å or ten energies in a row lie within 0.04 meV per atom. It stops after 300 steps, or fewer in a cell of over 20 atoms, and has then settled only if its energy moved by under 2 meV per atom in the last fifth of those steps."], "values": {"volume_in_a_learned_potential_at_its_own_relaxed_structure_in_Å³_per_atom": 16.21, "formation_energy_in_a_learned_potential_at_its_own_relaxed_structures_in_eV_per_atom": -0.415, "energy_above_competing_phases_in_a_learned_potential_at_its_own_relaxed_structures_in_meV_per_atom": -24}, "structure": {"cell": {"a": 5.764, "b": 3.572, "c": 6.27}, "sites": [["Pd", "4c", 0.0032, 0.25, 0.191], ["Ge", "4c", 0.1853, 0.25, 0.5786]], "relaxed_in": "r²SCAN", "starting_structure": "a measured one from the Crystallography Open Database"}, "notes_on_the_results": {"notes": ["Learned potentials relaxed the crystal again, with its symmetry kept, so the structure and all values here come from their relaxations and not from DFT's. They give no moments and no gap. This is PET-MAD's structure.", "Relaxed PdGe: space group Pnma, 8 atoms in the primitive cell, 16.21 Å³ per atom, 9.17 g/cm³", "{\"group\": \"Pnma\", \"cell\": {\"a\": 5.766, \"b\": 3.587, \"c\": 6.272}, \"sites\": [[\"Pd\", \"4c\", 0.003, 0.25, 0.1908], [\"Ge\", \"4c\", 0.185, 0.25, 0.5794]]}", "Neighbours: Pd has 6 Ge at 2.50 to 2.65 Å and 4 Pd (2 at 2.98 and 2 at 2.99 Å). Ge has 6 Pd at 2.50 to 2.65 Å and 2 Ge at 2.96 Å.", "PET-MAD | r²SCAN | Pnma | 16.21 | −0.415 | −24", "PET-OMATPES | r²SCAN | Pnma | 16.15 | −0.427 | −37", "PET-OMat | PBE | Pnma | 16.63 | −0.449 | −50", "MACE-MPA-0 | PBE | Pnma | 16.48 | −0.459 | −51", "Each potential's energies are on its own scale. It relaxed the elements too, and the listed phases that were likeliest to compete: 4 compounds of other formulas. In PET-MAD the energy above these competing phases is −24 meV per atom, which is the height above the mixture.", "In each potential, the lowest mixture is 75% Pd₂Ge (from the Materials Project, space group P-62m) and 25% elemental Ge (space group Fd-3m), by atoms.", "Relaxing the crystal took 11 steps in PET-MAD, 13 steps in PET-OMATPES (from PET-MAD's result), 14 steps in PET-OMat and 21 steps in MACE-MPA-0."]}, "run_times": {"this_calculation": ["The learned potentials MACE-MPA-0, PET-MAD, PET-OMat and PET-OMATPES, relaxation in each, 9 runs: from 19 s (8 atoms) to 52 s (40 atoms) on 4 vCPUs, summing to 4.4 min."]}}